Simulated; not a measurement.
{"formula": "KErP2S7", "space_group": "P2_1/c", "property": "relaxed structure and formation energy", "method": {"name": "r²SCAN", "program": "our DFT code", "known_error": "On compounds of trivalent lanthanides with 4f in the core in our tests, it missed measured volumes by 1.5% and five formation enthalpies by 0.1 eV per atom on average. Its competing phases and elements may have used any of our builds. Put on one zero, their energies agreed within 0.13 meV per atom in nine of ten, but about one magnetic run in fifty ended in another state."}, "notes": ["A learned potential took the relaxation's first steps, and DFT finished it. No distortion of lower symmetry was looked for, except any that an order of spins or orbitals brings, so the crystal may be unstable against one.", "The hull is built from a list of measured and predicted phases of these elements, in the same method. Most of those were relaxed by a learned potential and then loosely by DFT, which in a few left the potential's cell as it was.", "A label such as P1 counts that element's sites, in the structure's order.", "Our list of phases has no other structure of this formula, so none was compared.", "Er is calculated as trivalent, with its 4f electrons held in the core, so their moment and levels are left out. Its PAW file is pslibrary's, regenerated with an added f projector that was set by agreement with VASP.", "Holding 4f in the core leaves false steps in formation energy from one lanthanide to the next. The energy above the hull mostly cancels these steps. A frozen 4f shell overstates the lanthanides' contraction. In our r²SCAN tests against measured cells, insulators' volumes were typically 2% too large with Pr or Nd and 1 to 2% too small with Dy to Tm, against 0.5% too large with Y, La or Lu.", "The gap in r²SCAN is usually too narrow, but the 4f levels that are left out, above all Pr's and Tb's, can really lie inside a wide gap, and make the real one narrower still."], "values": {"formation_energy_eV_per_atom": -1.053, "energy_above_hull_meV_per_atom": 0, "band_gap_eV": 3.04, "gap_is_direct": false, "least_direct_gap_eV": 3.07, "density_g_per_cm3": 3.09, "volume_Å3_per_atom": 24.11, "magnetic_order_without_4f_moments": "none", "dimensions_of_bonding": 3, "is_polar": false, "nearest_neighbours_Å": {"P–S": 2.0, "Er–S": 2.74, "K–S": 3.27}, "neighbours": {"K": "9 S at 3.27 to 3.95 Å [1 more S at 4.12 Å]", "Er": "8 S at 2.74 to 3.11 Å", "P1 and P2": "4 S at 2.00 to 2.14 Å", "S1, S3 and S5": "1 P at 2.01 to 2.03 Å, 1 Er at 2.74 to 2.84 Å and 2 K at 3.27 to 3.42 Å", "S2": "1 P at 2.00 Å, 1 Er at 2.91 Å and 2 K at 3.38 and 3.95 Å", "S4": "2 P at 2.12 and 2.14 Å (112° apart) and 1 K at 3.55 Å", "S6 and S7": "1 P at 2.02 to 2.03 Å and 2 Er at 2.81 to 3.11 Å"}, "shortest_distances_of_other_pairs_Å": {"Er–P": 3.43, "K–P": 4.07}, "lowest_mixture_of_other_formulas": [{"formula": "ErPS4", "space_group": "P2_1/c", "share_of_atoms": 0.545, "formation_energy_eV_per_atom": -1.214, "structure_is_by_analogy": true}, {"formula": "K2P2S6", "space_group": "Immm", "share_of_atoms": 0.455, "formation_energy_eV_per_atom": -0.795, "structure_is_from": "the Materials Project"}], "energy_above_that_mixture_meV_per_atom": -30}, "structure": {"cell": {"a": 9.577, "b": 12.34, "c": 8.977, "beta": 90.15}, "sites": [["K", "4e", 0.1093, 0.1901, 0.1294], ["Er", "4e", 0.3584, 0.6429, 0.6076], ["P", "4e", 0.2255, 0.6063, 0.976], ["P", "4e", 0.323, 0.0341, 0.8015], ["S", "4e", 0.1306, 0.7118, 0.1139], ["S", "4e", 0.1319, 0.5575, 0.7876], ["S", "4e", 0.1739, 0.5319, 0.4307], ["S", "4e", 0.2572, 0.0487, 0.5762], ["S", "4e", 0.3544, 0.1921, 0.8542], ["S", "4e", 0.4077, 0.6796, 0.9188], ["S", "4e", 0.5, 0.5545, 0.3211]], "relaxed_in": "r²SCAN", "before_relaxation": {"source": "a calculated one from the Materials Project", "space_group": "P2_1/c", "cell": {"a": 9.709, "b": 12.457, "c": 9.016, "beta": 90.17}, "sites": [["K", "4e", 0.1097, 0.1908, 0.1302], ["Er", "4e", 0.3586, 0.6422, 0.6067], ["P", "4e", 0.2265, 0.6074, 0.9761], ["P", "4e", 0.3234, 0.0341, 0.8024], ["S", "4e", 0.1324, 0.7132, 0.1132], ["S", "4e", 0.1348, 0.5581, 0.7869], ["S", "4e", 0.1751, 0.5308, 0.432], ["S", "4e", 0.2573, 0.0474, 0.5767], ["S", "4e", 0.3563, 0.1914, 0.8535], ["S", "4e", 0.4075, 0.6798, 0.9187], ["S", "4e", 0.4982, 0.5546, 0.3231]]}}, "notes_on_the_results": {"notes": ["Through its 8 S, Er shares edges with 1 Er and 4 P, and corners with 2 Er. Through its 4 S, each P shares edges with 2 Er, and a corner with 1 P (P–S–P 112°). That count leaves out K.", "The formation energy is relative to bcc K, hcp Er (taken without spin, though weak 5d moments would lower that metal by about 20 meV per atom in r²SCAN with 4f frozen), black P (measured enthalpies usually start from red P or else from white P, which lies higher) and orthorhombic S₈.", "The ErPS₄ in the mixture lies 12 meV per atom below a measured form, which is in space group I4_1/acd (COD 1534473).", "The relaxed crystal is itself among the listed phases, one from the Materials Project, and the Materials Project or the COD lists a sample in its space group.", "No moments survive from a start with parallel spins.", "The band gap is indirect, from a point near k = (0, 0.36, 0) to a point near k = (0.05, 0.15, 0.21). At their nearest, the two edges' k-points lie 0.18 Å⁻¹ apart. The least direct gap lies at a point near k = (0.06, 0.24, 0.14). Here k is in the reciprocal axes of the conventional cell."]}, "run_times": {"relaxation_and_ground_state": ["The learned potential PET-OMat, first guess at the structure, which DFT may not use (44 atoms): 15 s on 4 vCPUs (AMD EPYC).", "Our DFT code, r²SCAN single point, 2 runs (44 atoms): 17 s (36 k-points) and 19 s (12 k-points, spin-polarised) on 16 vCPUs (AMD EPYC).", "Our DFT code, r²SCAN relaxation (44 atoms, 12 k-points, 6 steps): 29 s on 16 vCPUs (AMD EPYC).", "Our DFT code, r²SCAN single point with band energies, 3 runs (44 atoms, 12 k-points): from 24 s (bands at 32 k-points) to 35 s (bands at 55 k-points) on 16 vCPUs (AMD EPYC), summing to 89 s.", "Together these used 42 vCPU-minutes."]}}